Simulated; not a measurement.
{"formula": "Li2Cu2NpTe4", "space_group": "C2/m", "property": "Bader charges", "method": {"name": "r²SCAN+rVV10, with Bader's analysis of the density", "program": "our DFT code", "known_error": "In our tests on over 100 crystals, our DFT code's and VASP's mean charges of an element differed by 0.01 e in the median, and by about 0.3 e at most, in perchlorates, where our DFT code's match a calculation with all the electrons."}, "notes": ["Sites are numbered by element in the order of the structure's list, and are given only where an element's atoms differ by 0.05 e or more.", "A Bader charge is not an oxidation state: in a salt it's usually smaller, and in an alloy it also counts how the atoms share the space.", "Our own script averages the atoms' charges, and gives any maximum of the density on a bond between two like atoms of a non-metal or metalloid to those atoms.", "Electrons between the atoms, as in an electride, count as an atom's unless the density has a maximum there.", "The values leave out spin–orbit coupling.", "The remaining notes are on the crystal's structure and ground state.", "A partly filled 5f shell has several states in r²SCAN, and a calculation can end in one that is up to 0.1 eV per atom above the lowest, with another gap and another ranking of the magnetic orders. In our tests, r²SCAN's volumes for metals with moments on uranium, plutonium or americium ran from 6% too small to 15% too large.", "The ground state's moments on neptunium are the spins alone, without the orbital moments that spin–orbit coupling brings. The real moments on neptunium, and their order, may be quite different, and in many such metals they vanish.", "DFT can miss strong correlation in the 5f bands of neptunium, so the real states at the Fermi level may be quite different.", "r²SCAN+rVV10 can give a metal moments that are too large, or that the real one lacks, and can choose the wrong order."], "structure": {"cell": {"a": 15.653, "b": 4.086, "c": 8.331, "beta": 121.06}, "sites": [["Li", "4i", 0.1177, 0, 0.68], ["Cu", "4i", 0.313, 0, 0.0115], ["Np", "2a", 0, 0, 0], ["Te", "4i", 0.2301, 0, 0.2203], ["Te", "4i", 0.4948, 0, 0.7231]], "relaxed_in": "r²SCAN+rVV10", "starting_structure": "a calculated one from the Alexandria database"}, "values": {"mean_charges_e": {"Li": 0.9, "Cu": 0.08, "Np": 1.61, "Te": -0.89}, "charges_of_unlike_sites_e": {"Te1": -0.74, "Te2": -1.04}, "mean_basin_volumes_Å3": {"Li": 4.3, "Cu": 15.2, "Np": 22.0, "Te": 41.8}}, "ground_state": {"method": "r²SCAN+rVV10", "program": "our DFT code", "energy_above_hull_meV_per_atom": 67, "magnetic_order": "ferromagnetic"}, "run_times": {"this_property": ["Our DFT code, r²SCAN+rVV10 single point with Bader charges (9 atoms, 400 k-points, spin-polarised): 3.5 min on 16 vCPUs (Intel Xeon)."]}}